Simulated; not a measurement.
{"formula": "CsK2MnCl5", "space_group": "I4/mcm", "property": "magnetic ordering temperature, exchange couplings and magnons", "method": {"name": "r²SCAN+U+rVV10 (U = 1.7 eV on Mn) fit to collinear orders' energies, with a classical Monte Carlo", "program": "The DFT code and UppASD 6.0.2", "known_error": "On oxides and fluorides with a U it was mostly too low, and came within a quarter of the measured ordering temperature for 7 of 9 in our first test but only 1 of 11 in a second, where it gave 0.1 to 2 times the measured one, and it was far too high for a ferromagnetic iodide."}, "notes": ["The couplings are from the energies of collinear orders, with the relaxed crystal held. 11 runs were made, in cells of up to 36 atoms. The k-meshes have 8 to 16 points.", "The magnons are from linear spin-wave theory without anisotropy.", "The Curie–Weiss temperature is much rougher than an ordering temperature, and can have the wrong sign where couplings compete.", "A coupling's neighbours are the number of such pairs that an atom of its first site has, on average.", "With the same couplings, quantum spins S would have mean-field and Curie–Weiss temperatures (S + 1)/S times as large as these classical ones.", "With a U the couplings and magnons may still be too strong. Classical spins order too low, which can hide that in the temperature.", "The remaining notes are on the crystal's structure and ground state.", "In our tests on five chlorides and bromides, the gap in r²SCAN with a U was up to 1.5 eV too narrow.", "r²SCAN+U+rVV10 can choose the wrong magnetic order, or give one to a crystal that really has none."], "values": {"neel_temperature_K": 2.4, "mean_field_temperature_K": 3.3, "curie_weiss_temperature_K": -3.3, "model_keeps_the_order": true, "magnon_bandwidth_meV": 0.34, "fastest_magnon_speed_km_per_s": 0.22, "slowest_magnon_speed_km_per_s": 0.18, "mean_spins_with_what_they_induce_μB": {"Mn": 5.0}, "chief_couplings": [{"pair": "Mn–Mn", "distance_Å": 6.04, "neighbours": 4, "spins": "opposed", "J_meV": -0.14}, {"pair": "Mn–Mn", "distance_Å": 7.15, "neighbours": 2, "spins": "opposed", "J_meV": -0.15}]}, "structure": {"cell": {"a": 8.549, "c": 14.299}, "sites": [["Cs", "4a", 0, 0, 0.25], ["K", "8h", 0.1618, 0.6618, 0], ["Mn", "4b", 0, 0.5, 0.25], ["Cl", "4c", 0, 0, 0], ["Cl", "16l", 0.1483, 0.6483, 0.3564]], "relaxed_in": "r²SCAN+U+rVV10 (U = 1.7 eV on Mn)", "starting_structure": "a calculated one from the Alexandria database"}, "ground_state": {"method": "r²SCAN+U+rVV10", "program": "dft", "energy_above_hull_meV_per_atom": 26, "magnetic_order": "antiferromagnetic"}, "notes_on_the_results": {"notes": ["They are fitted to E = −Σ J e·e over pairs of unit vectors, so a positive J favours parallel spins. There are 4 couplings, out to 9.4 Å, which take in those of longer bonds. Of the couplings, 2 are too small to tell from none, and taken as none. The fit misses the energies by 0.01 meV per spin, where those energies span 0.85 meV per spin.", "All of one atom's couplings add up to: Mn +0.85 meV. In such a sum each counts as positive where it favours this order. In the model, parallel spins lie 0.85 meV per spin above this order, with the structure held.", "In the model this order is stable against every small turn, so no spiral, canting or other order lies lower."]}, "run_times": {"this_property": ["r²SCAN+U+rVV10 single point, 2 runs (18 atoms, 16 k-points, spin-polarised): 24 to 26 s each on 4 vCPUs (Intel Xeon).", "r²SCAN+U+rVV10 single point, 9 runs (36 atoms, spin-polarised): from 7 s (8 k-points) to 19 s (15 k-points) on 16 vCPUs, summing to 2.0 min.", "UppASD, classical Heisenberg Monte Carlo temperature scan with the model's ground state and spin waves (2 spins and 6 couplings per cell, supercells of some thousands of spins): 17 s on 16 vCPUs (Intel Xeon).", "Together these used 39 vCPU-minutes."]}}